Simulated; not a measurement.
{"formula": "Cs2Mo2O5(HAsO4)2·H2O", "space_group": "P-1", "property": "Bader charges", "method": {"name": "r²SCAN, with Bader's analysis of the density", "program": "our DFT code", "known_error": "In our tests on over 100 crystals, our DFT code's and VASP's mean charges of an element differed by 0.01 e in the median, and by about 0.3 e at most, in perchlorates, where our DFT code's match a calculation with all the electrons."}, "notes": ["Sites are numbered by element in the order of the structure's list, and are given only where an element's atoms differ by 0.05 e or more.", "A Bader charge is not an oxidation state: in a salt it's usually smaller, and in an alloy it also counts how the atoms share the space.", "Our own script averages the atoms' charges, and gives any maximum of the density on a bond between two like atoms of a non-metal or metalloid to those atoms.", "The remaining notes are on the crystal's structure and ground state.", "In a wide-gap oxide of Ti, V, Nb, Ta, Mo or W, the gap in r²SCAN is typically 0 to 15% below the measured edge of absorption, by our tests."], "values": {"mean_charges_e": {"Cs": 0.93, "Mo": 2.79, "H": 0.63, "As": 2.84, "O": -1.12}, "charges_of_unlike_sites_e": {"O1": -1.22, "O2": -1.24, "O3": -1.23, "O4": -0.89, "O5": -1.2, "O6": -1.24, "O7": -0.88, "O8": -1.23, "O9": -1.2, "O10": -0.88, "O11": -1.27, "O12": -1.07, "O13": -1.22, "O14": -0.88}, "mean_basin_volumes_Å3": {"Cs": 36.7, "Mo": 9.2, "H": 1.9, "As": 7.5, "O": 16.9}}, "structure": {"cell": {"a": 7.821, "b": 9.971, "c": 11.045, "alpha": 64.28, "beta": 70.17, "gamma": 73.46}, "sites": [["Cs", "2i", 0.1759, 0.1947, 0.3319], ["Cs", "2i", 0.3005, 0.8202, 0.051], ["Mo", "2i", 0.3687, 0.1891, 0.6919], ["Mo", "2i", 0.3747, 0.7402, 0.6336], ["H", "2i", 0.0117, 0.6274, 0.3889], ["H", "2i", 0.0161, 0.1949, 0.0682], ["H", "2i", 0.0329, 0.9577, 0.8165], ["H", "2i", 0.1787, 0.498, 0.0318], ["As", "2i", 0.1933, 0.4226, 0.8653], ["As", "2i", 0.2968, 0.5421, 0.4433], ["O", "2i", 0.0176, 0.6188, 0.0778], ["O", "2i", 0.0673, 0.0999, 0.1318], ["O", "2i", 0.1145, 0.6717, 0.3822], ["O", "2i", 0.1727, 0.1108, 0.7763], ["O", "2i", 0.1937, 0.5982, 0.74], ["O", "2i", 0.2031, 0.4113, 0.595], ["O", "2i", 0.2066, 0.883, 0.5715], ["O", "2i", 0.2697, 0.4212, 0.9951], ["O", "2i", 0.3565, 0.2898, 0.8176], ["O", "2i", 0.4033, 0.773, 0.7641], ["O", "2i", 0.4088, 0.6539, 0.4585], ["O", "2i", 0.4218, 0.1794, 0.5156], ["O", "2i", 0.4201, 0.4664, 0.3243], ["O", "2i", 0.4628, 0.9481, 0.24]], "relaxed_in": "r²SCAN", "starting_structure": "a calculated one from the Materials Project"}, "ground_state": {"method": "r²SCAN", "program": "our DFT code", "energy_above_hull_meV_per_atom": 0, "magnetic_order": "none"}, "notes_on_the_results": {"notes": ["The basins leave out 3% of the cell, where the density is under 0.001 electrons per bohr³."]}, "run_times": {"this_property": ["Our DFT code, r²SCAN single point with Bader charges (48 atoms, 60 k-points): 48 s on 16 vCPUs (AMD EPYC)."]}}